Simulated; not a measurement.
{"molecule": "IrCp(thf)", "what": "How (cyclopentadienyl)(tetrahydrofuran)iridium ionises, takes up an electron and breaks into ions, in the gas", "formula": "C9H13IrO", "ligands": {"Cp": "cyclopentadienyl", "thf": "tetrahydrofuran"}, "about": "Each species is calculated as one molecule in vacuum, in its lowest form found. Molecules are chosen to fill series, and some have never been made.", "series": ["The ions of MCp(thf), in the gas", "The ions of IrCpL (L neutral), in the gas", "Ions by the loss of Cp from MCp(thf), in the gas", "Ions by the loss of Cp from IrCpL (L neutral), in the gas", "Ions by the loss of thf from MCp(thf), in the gas", "Ions by the loss of L from IrCpL (L neutral), in the gas"], "method": {"program": "PySCF 2.15.1, with density fitting. Our own code converges most of its orbitals, by direct minimisation, moves the atoms, and does some of its sums in a faster order.", "structures": "Relaxed in ωB97X-D3(BJ) and def2-TZVP (def2-SVP on C and H past 12 atoms), with core potentials beyond Kr, and with diffuse s and p functions for an anion. Differences of its forces gave the harmonic vibrations. Hirshfeld's charges and spins rest on spherical, spin-restricted Hartree–Fock atoms in their ground configurations, with fractional fillings.", "search": "A neutral's shapes, conformers and spins were searched with the learned potential OrbMol-v2, and then with DFT. Each ion was relaxed in its likely spins, first in def2-SVP, from the neutral's structure, from forms that the potential proposed and, with up to 8 atoms, from stretched and bent ones. It's the lowest form that any start reached, even if its bonds changed. Other isomers weren't searched for, and may lie lower.", "energies": "Differences of single points on those structures, with all electrons and scalar relativity (X2C), in x2c-TZVPPall with diffuse s, p and d functions (on H, x2c-TZVPall with a diffuse s). Each electronic state is the lowest found in ωB97X-D3(BJ), and the other methods start from it. Open shells are unrestricted, and so is a singlet where that was found to lower it. The main method is ωB97M-V, whose VV10 term is added after convergence, and B2GP-PLYP is a double hybrid. Each species has the spin that is lowest in ωB97M-V, unless all three other functionals put another lower. PBE0, and r²SCAN more so, tend to spread a hole or an extra electron too widely, which makes such ions too stable. An anion counts only if it holds its electron, in ωB97M-V and at its own structure, since the energy of one that doesn't depends on the basis.", "shared_terms": "Every method's value includes the same spin–orbit shift, from two-component X2C with Boettger's screening, in a split-valence basis, with 30% exact and 70% non-collinear Slater exchange, whose spin part is scaled where a transition metal's spin would otherwise change. In tests that scaling itself lowered a state by up to 0.14 eV (2% of an ionisation energy), and which states had it isn't recorded. The shift can also miss much of a degenerate level's lowering, which matters most in small radicals of heavy metals. Adiabatic values and thresholds are for 0 K, with the same unscaled zero-point energies. Vertical ones have none. An affinity is positive where the anion lies below the neutral.", "neutrals_whose_search_was_refined_in_PBE0-D3(BJ)_in_dft": ["IrCp(thf)", "Cp", "IrCp", "THF"]}, "checks_against_measurements": ["On 24 measured vertical ionisation energies of transition metals' compounds (d⁰ and d¹⁰ halides and oxides, metallocenes and two carbonyls), ωB97M-V is off by a mean of 0.22 eV (2.3%), which passes the limit of 5% that was set beforehand, as do its trends. It had no case like this one, so this counts as unchecked.", "On 23 measured adiabatic ionisation energies of transition metals' compounds (small oxides, carbonyls, Cp compounds and three monofluorides), ωB97M-V is off by a mean of 0.22 eV (2.9%), which passes the limit of 5% that was set beforehand, as do its trends. It had no case like this one, so this counts as unchecked.", "On 36 measured adiabatic electron affinities of transition metals' compounds (mostly oxides and carbonyls, with only two halides), ωB97M-V is off by a mean of 0.20 eV (9.8%), which passes the limit of 12% that was set beforehand, as do its trends. It had no case like this one, so this counts as unchecked.", "On 14 measured vertical detachment energies (two thirds of them of metal halides' closed-shell anions), ωB97M-V is off by a mean of 0.13 eV (2.7%), but that is too few to judge. It gave no value for 1 more. Its mean signed error is -2.0%, and its largest is 0.22 eV. Its differences between related molecules are 17% off, and 5 of the 5 that are clearly not zero have the right sign. The other methods' mean errors are PBE0-D3(BJ) 11.1% on 14, r²SCAN-D4 15.0% on 14, B2GP-PLYP-D3(BJ) 5.4% on 14, CCSD(T) 1.2% on 14.", "On 16 measured thresholds of dissociative ionisation (of halomethanes, three hydrides and three carbonyls), ωB97M-V is off by a mean of 0.25 eV (2.1%), which passes the limit of 3% that was set beforehand, as do its trends. It had no case like this one, so this counts as unchecked.", "Vertical affinities and the other thresholds have no check of their own."], "check_of_the_search": "120 of these molecules, of up to 25 atoms, were drawn at random and calculated again from other starts, with twice the search. Of 63 main-group ones, 59 kept their ionisation energies and adiabatic affinity within 0.05 eV (about 0.5% of an ionisation energy), and in 1 a value changed by over 0.2 eV or only one search found the ion. Of 57 with a transition metal, 54 kept their ionisation energies and adiabatic affinity within 0.05 eV (about 0.5% of an ionisation energy), and in none a value changed by over 0.2 eV or only one search found the ion.", "check_in_a_second_code": "Psi4 1.11 repeated ωB97M-V's single points for 56 small molecules drawn at random, from its own first guess and with no search for the electronic state. Of 99 adiabatic ionisation energies and affinities, 88 agree within 0.02 eV (about 0.2% of an ionisation energy, or 1% of an affinity), and 9 differ by over 0.1 eV. In 8 of those Psi4's total energies are the higher, as they would be if it stopped in a higher state. The median difference is 0.3 meV. ", "doubts": ["Some of these results are doubtful; see the notes after them."], "ionisation": {"vertical_ionisation_energy": {"eV": {"ωB97M-V": 5.5, "PBE0-D3(BJ)": 5.48, "r²SCAN-D4": 5.5, "B2GP-PLYP-D3(BJ)": 5.43}, "agreement": "They agree on its sign, and span 0.07 eV (1% of ωB97M-V's).", "of_which_eV": {"spin–orbit": -0.08}}, "adiabatic_ionisation_energy": {"eV": {"ωB97M-V": 5.3, "PBE0-D3(BJ)": 5.26, "r²SCAN-D4": 5.27, "B2GP-PLYP-D3(BJ)": 5.17}, "agreement": "They agree on its sign, and span 0.13 eV (2% of ωB97M-V's).", "of_which_eV": {"zero-point": 0.05, "spin–orbit": -0.01}}, "the_ion's_relaxation_from_the_neutral's_structure_in_ωB97M-V_eV": -0.31, "the_orbital_that_is_emptied_in_ωB97M-V": {"percent_on": {"Ir 5d": 52, "C 2p": 41, "beyond the free atoms' filled and partly filled shells": 5}, "rms_radius_Å": 1.8, "without_that_electron_it_is_a": "doublet"}}, "attachment": {"adiabatic_electron_affinity": {"the_ion_is": "loosely held pieces", "eV": {"ωB97M-V": 0.21, "PBE0-D3(BJ)": 0.28, "r²SCAN-D4": 0.33, "B2GP-PLYP-D3(BJ)": 0.17}, "agreement": "They agree on its sign, and span 0.16 eV (76% of ωB97M-V's).", "of_which_eV": {"zero-point": 0.07, "spin–orbit": 0.0}}, "anion's_vertical_detachment_energy": {"the_ion_is": "loosely held pieces", "eV": {"ωB97M-V": 1.32, "PBE0-D3(BJ)": 1.45, "r²SCAN-D4": 1.59, "B2GP-PLYP-D3(BJ)": 1.49}, "agreement": "They agree on its sign, and span 0.27 eV (20% of ωB97M-V's).", "of_which_eV": {"spin–orbit": -0.14}}, "the_extra_electron's_orbital_in_the_relaxed_anion_in_ωB97M-V": {"percent_on": {"Ir 6s": 76, "C 2p": 4, "beyond the free atoms' filled and partly filled shells": 14}, "rms_radius_Å": 2.1, "without_that_electron_it_is_a": "triplet"}, "notes": ["At the neutral's structure, IrCp(thf)⁻ isn't bound in these calculations, so no vertical affinity is given.", "IrCp(thf)⁻ has 1 stretched or broken Ir–O bond (4.50 Å). Without the long bond, its pieces are C5H5Ir (Hirshfeld charge -0.82) and C4H8O (Hirshfeld charge -0.18).", "A spectrum is unlikely to show the adiabatic value, since that form is so unlike the neutral, and a barrier may lie between them.", "With its dipole of 5.3 D in ωB97M-V, the neutral may hold an electron very weakly at its own structure, farther out than these bases reach."]}, "breaking": {"a_threshold_is": "The least energy that an electron has to bring, for two parts at rest in their lowest forms. An ion can appear later than that, since no barrier or rate of breaking is calculated, and attachment happens only at the molecule's resonances, which aren't calculated either. A negative threshold means that the step gives out energy. To break a bond into neutrals or an ion pair, an electron usually has to excite the molecule first, which can take several eV more than the energy given. Only the breaks that are listed were calculated, and another, such as one within a ligand or the loss of H2 or HX, may need less.", "breaks": [{"parts": [{"species": "Ir(thf)", "name": "(tetrahydrofuran)iridium", "spins": {"Ir(thf)": "quartet", "Ir(thf)⁺": "singlet", "Ir(thf)⁻": "triplet"}, "in_ωB97M-V_eV": {"adiabatic ionisation energy, to Ir(thf)⁺ (rearranged)": 5.32, "adiabatic electron affinity, to Ir(thf)⁻ (as loosely held pieces)": 1.21}, "notes": ["Ir(thf)⁺ has 1 stretched or broken Ir–O bond (3.17 Å), 2 stretched or broken C–H bonds (2.54, 2.81 Å), 1 new Ir–C contact at a bonding distance (2.03 Å) and 2 new Ir–H contacts at a bonding distance (1.53 Å).", "In the search's def2-SVP, the lowest form with the neutral's bonds is a triplet 1.2 eV higher, which may not be a minimum.", "Ir(thf)⁻ has 1 stretched or broken Ir–O bond (4.68 Å). Without the long bond, its pieces are Ir (Hirshfeld charge -0.79) and C4H8O (Hirshfeld charge -0.21).", "In the search's def2-SVP, the lowest form with the neutral's bonds is a quintet 2.7 eV higher, which may not be a minimum."]}, {"species": "Cp", "name": "cyclopentadienyl radical", "spins": {"Cp": "doublet", "Cp⁺": "triplet", "Cp⁻": "singlet"}, "in_ωB97M-V_eV": {"adiabatic ionisation energy": 8.32, "adiabatic electron affinity": 1.78}}], "thresholds": [{"bond dissociation energy at 0 K": "IrCp(thf) → Ir(thf) + Cp", "eV": {"ωB97M-V": 3.54, "PBE0-D3(BJ)": 3.58, "r²SCAN-D4": 3.52, "B2GP-PLYP-D3(BJ)": 3.73}, "agreement": "They agree on its sign, and span 0.21 eV (6% of ωB97M-V's).", "of_which_eV": {"zero-point": -0.16, "spin–orbit": -0.4}}, {"dissociative ionisation": "e⁻ + IrCp(thf) → Ir(thf)⁺ (rearranged) + Cp + 2 e⁻", "eV": {"ωB97M-V": 8.86, "PBE0-D3(BJ)": 8.64, "r²SCAN-D4": 8.38, "B2GP-PLYP-D3(BJ)": 8.83}, "agreement": "They agree on its sign, and span 0.48 eV (5% of ωB97M-V's).", "of_which_eV": {"zero-point": -0.33, "spin–orbit": 0.13}, "dissociation_energy_of_IrCp(thf)⁺_into_these_in_ωB97M-V_eV": 3.55}, {"dissociative ionisation": "e⁻ + IrCp(thf) → Ir(thf) + Cp⁺ + 2 e⁻", "eV": {"ωB97M-V": 11.86, "PBE0-D3(BJ)": 11.82, "r²SCAN-D4": 11.72, "B2GP-PLYP-D3(BJ)": 11.91}, "agreement": "They agree on its sign, and span 0.19 eV (2% of ωB97M-V's).", "of_which_eV": {"zero-point": -0.08, "spin–orbit": -0.4}, "dissociation_energy_of_IrCp(thf)⁺_into_these_in_ωB97M-V_eV": 6.56}, {"dissociative attachment": "e⁻ + IrCp(thf) → Ir(thf)⁻ (as loosely held pieces) + Cp", "eV": {"ωB97M-V": 2.34, "PBE0-D3(BJ)": 2.27, "r²SCAN-D4": 2.26, "B2GP-PLYP-D3(BJ)": 2.45}, "agreement": "They agree on its sign, and span 0.19 eV (8% of ωB97M-V's).", "of_which_eV": {"zero-point": -0.19, "spin–orbit": -0.23}, "dissociation_energy_of_IrCp(thf)⁻_into_these_in_ωB97M-V_eV": 2.54}, {"dissociative attachment": "e⁻ + IrCp(thf) → Ir(thf) + Cp⁻", "eV": {"ωB97M-V": 1.76, "PBE0-D3(BJ)": 1.85, "r²SCAN-D4": 1.84, "B2GP-PLYP-D3(BJ)": 1.89}, "agreement": "They agree on its sign, and span 0.13 eV (7% of ωB97M-V's).", "of_which_eV": {"zero-point": -0.15, "spin–orbit": -0.4}, "dissociation_energy_of_IrCp(thf)⁻_into_these_in_ωB97M-V_eV": 1.97}, {"ion pair": "e⁻ + IrCp(thf) → Ir(thf)⁺ (rearranged) + Cp⁻ + e⁻", "eV": {"ωB97M-V": 7.08, "PBE0-D3(BJ)": 6.91, "r²SCAN-D4": 6.69, "B2GP-PLYP-D3(BJ)": 7.0}, "agreement": "They agree on its sign, and span 0.39 eV (6% of ωB97M-V's).", "of_which_eV": {"zero-point": -0.33, "spin–orbit": 0.13}}]}, {"parts": [{"species": "IrCp", "name": "(cyclopentadienyl)iridium", "spins": {"IrCp": "triplet", "IrCp⁺": "doublet", "IrCp⁻": "quartet"}, "in_ωB97M-V_eV": {"adiabatic ionisation energy": 6.4, "adiabatic electron affinity": 1.08}}, {"species": "THF", "name": "tetrahydrofuran", "spins": {"THF": "singlet", "THF⁺": "doublet"}, "in_ωB97M-V_eV": {"adiabatic ionisation energy": 9.22}, "notes": ["No form of THF⁻ was found that holds its electron and lies less than 1 eV above THF, in ωB97X-D3(BJ) and without zero-point energy."]}], "thresholds": [{"bond dissociation energy at 0 K": "IrCp(thf) → IrCp + THF", "eV": {"ωB97M-V": 1.21, "PBE0-D3(BJ)": 1.18, "r²SCAN-D4": 1.24, "B2GP-PLYP-D3(BJ)": 1.31}, "agreement": "They agree on its sign, and span 0.13 eV (11% of ωB97M-V's).", "of_which_eV": {"zero-point": -0.08, "spin–orbit": -0.06}}, {"dissociative ionisation": "e⁻ + IrCp(thf) → IrCp⁺ + THF + 2 e⁻", "eV": {"ωB97M-V": 7.61, "PBE0-D3(BJ)": 7.62, "r²SCAN-D4": 7.83, "B2GP-PLYP-D3(BJ)": 7.66}, "agreement": "They agree on its sign, and span 0.22 eV (3% of ωB97M-V's).", "of_which_eV": {"zero-point": -0.06, "spin–orbit": -0.06}, "dissociation_energy_of_IrCp(thf)⁺_into_these_in_ωB97M-V_eV": 2.31}, {"dissociative ionisation": "e⁻ + IrCp(thf) → IrCp + THF⁺ + 2 e⁻", "eV": {"ωB97M-V": 10.44, "PBE0-D3(BJ)": 10.23, "r²SCAN-D4": 10.15, "B2GP-PLYP-D3(BJ)": 10.63}, "agreement": "They agree on its sign, and span 0.48 eV (5% of ωB97M-V's).", "of_which_eV": {"zero-point": -0.17, "spin–orbit": -0.06}, "dissociation_energy_of_IrCp(thf)⁺_into_these_in_ωB97M-V_eV": 5.13}, {"dissociative attachment": "e⁻ + IrCp(thf) → IrCp⁻ + THF", "eV": {"ωB97M-V": 0.13, "PBE0-D3(BJ)": 0.07, "r²SCAN-D4": 0.03, "B2GP-PLYP-D3(BJ)": 0.18}, "agreement": "They leave its sign open, as one is within 0.05 eV of zero, and span 0.15 eV (115% of ωB97M-V's).", "of_which_eV": {"zero-point": -0.1, "spin–orbit": 0.01}, "dissociation_energy_of_IrCp(thf)⁻_into_these_in_ωB97M-V_eV": 0.34}, {"ion pair": "e⁻ + IrCp(thf) → IrCp⁻ + THF⁺ + e⁻", "eV": {"ωB97M-V": 9.36, "PBE0-D3(BJ)": 9.13, "r²SCAN-D4": 8.95, "B2GP-PLYP-D3(BJ)": 9.5}, "agreement": "They agree on its sign, and span 0.55 eV (6% of ωB97M-V's).", "of_which_eV": {"zero-point": -0.19, "spin–orbit": 0.01}}]}], "notes": ["In ωB97M-V the lowest dissociative ionisation here is e⁻ + IrCp(thf) → IrCp⁺ + THF + 2 e⁻, at 7.61 eV. It's the lowest in the other methods too.", "In ωB97M-V the lowest dissociative attachment here is e⁻ + IrCp(thf) → IrCp⁻ + THF, at 0.13 eV. It's the lowest in the other methods too."]}, "structures": [{"species": "IrCp(thf)", "spin": "triplet", "⟨S²⟩_in_ωB97M-V": 2.01, "spins_relaxed": ["singlet", "triplet"], "electronic_energies_of_other_low_spins_over_this_one_eV": {"singlet": {"ωB97M-V": 0.27, "PBE0-D3(BJ)": 0.22, "r²SCAN-D4": 0.2, "B2GP-PLYP-D3(BJ)": -0.04}}, "in_ωB97X-D3(BJ)": {"parts": [{"part": "Ir", "count": 1, "Hirshfeld_charge_e": -0.09, "Hirshfeld_spin": 1.55}, {"part": "Cp", "count": 1, "distances_Å": {"Ir–C": [2.149, 2.151, 2.268, 2.274, 2.324]}, "Hirshfeld_charge_e": -0.15, "Hirshfeld_spin": 0.36}, {"part": "thf", "count": 1, "distances_Å": {"Ir–O": 2.126}, "Hirshfeld_charge_e": 0.24, "Hirshfeld_spin": 0.09}], "angles_degrees": {"Cp–Ir–O": [146]}, "zero_point_energy_eV": 5.538, "atoms_Å": "Ir 0.000 0.000 0.000; C 1.798 -0.130 1.169; C 1.886 1.148 0.516; C 1.941 0.917 -0.891; C 1.913 -0.491 -1.128; C 1.813 -1.148 0.147; H 1.808 -0.303 2.245; H 1.923 2.119 1.010; H 1.998 1.689 -1.659; H 1.975 -0.981 -2.098; H 1.834 -2.224 0.317; C -3.219 1.833 -2.368; C -3.857 0.495 -1.976; C -3.089 0.115 -0.714; O -1.795 0.746 -0.861; C -1.755 1.595 -2.026; H -3.364 2.089 -3.427; H -3.628 2.652 -1.756; H -3.687 -0.253 -2.767; H -4.939 0.564 -1.799; H -3.552 0.517 0.202; H -2.932 -0.966 -0.592; H -1.216 1.061 -2.826; H -1.191 2.497 -1.752"}}, {"species": "IrCp(thf)⁺", "spin": "doublet", "⟨S²⟩_in_ωB97M-V": 0.76, "spins_relaxed": ["doublet", "quartet"], "starts_relaxed": {"by the learned potential": 32, "by DFT": 3}, "in_ωB97X-D3(BJ)": {"parts": [{"part": "Ir", "count": 1, "Hirshfeld_charge_e": 0.23, "Hirshfeld_spin": 0.76}, {"part": "Cp", "count": 1, "distances_Å": {"Ir–C": [2.105, 2.109, 2.147, 2.255, 2.256]}, "Hirshfeld_charge_e": 0.36, "Hirshfeld_spin": 0.2}, {"part": "thf", "count": 1, "distances_Å": {"Ir–O": 2.042}, "Hirshfeld_charge_e": 0.41, "Hirshfeld_spin": 0.04}], "angles_degrees": {"Cp–Ir–O": [152]}, "zero_point_energy_eV": 5.583, "atoms_Å": "Ir 0.000 0.000 0.000; C 2.086 0.275 -0.053; C 1.818 -0.958 0.622; C 1.004 -0.624 1.747; C 0.944 0.828 1.874; C 1.607 1.380 0.772; H 2.641 0.382 -0.986; H 2.107 -1.956 0.297; H 0.570 -1.334 2.452; H 0.415 1.373 2.656; H 1.699 2.438 0.529; C -3.675 2.035 -1.133; C -3.538 1.030 -2.282; C -2.637 -0.036 -1.689; O -1.745 0.718 -0.783; C -2.273 2.074 -0.550; H -4.001 3.028 -1.469; H -4.396 1.673 -0.383; H -3.060 1.498 -3.157; H -4.502 0.612 -2.603; H -3.184 -0.763 -1.070; H -1.999 -0.561 -2.412; H -1.606 2.768 -1.081; H -2.224 2.257 0.530"}}, {"species": "IrCp(thf)⁻", "spin": "quartet", "⟨S²⟩_in_ωB97M-V": 3.76, "spins_relaxed": ["doublet", "quartet"], "electronic_energies_of_other_low_spins_over_this_one_eV": {"doublet": {"ωB97M-V": 0.12, "PBE0-D3(BJ)": 0.13, "r²SCAN-D4": 0.05, "B2GP-PLYP-D3(BJ)": -0.16}}, "starts_relaxed": {"by the learned potential": 48, "by DFT": 6}, "in_ωB97X-D3(BJ)": {"parts": [{"part": "Ir", "count": 1, "Hirshfeld_charge_e": -0.34, "Hirshfeld_spin": 2.44}, {"part": "Cp", "count": 1, "distances_Å": {"Ir–C": [2.263, 2.263, 2.265, 2.266, 2.266]}, "Hirshfeld_charge_e": -0.48, "Hirshfeld_spin": 0.41}, {"part": "thf", "count": 1, "distances_Å": {"Ir–O": 4.501}, "Hirshfeld_charge_e": -0.18, "Hirshfeld_spin": 0.15}], "angles_degrees": {"Cp–Ir–O": [91]}, "zero_point_energy_eV": 5.469, "atoms_Å": "Ir 0.000 0.000 0.000; C 2.025 -0.019 1.017; C 1.541 1.331 0.989; C 1.413 1.727 -0.384; C 1.813 0.620 -1.204; C 2.193 -0.459 -0.337; H 2.250 -0.601 1.911; H 1.345 1.959 1.857; H 1.111 2.713 -0.741; H 1.862 0.614 -2.293; H 2.568 -1.432 -0.653; C -2.850 2.059 -2.068; C -3.126 2.565 -0.634; C -1.933 3.487 -0.345; O -1.472 3.932 -1.622; C -1.549 2.778 -2.460; H -2.706 0.968 -2.087; H -3.675 2.322 -2.749; H -3.159 1.736 0.089; H -4.077 3.120 -0.584; H -2.187 4.380 0.249; H -1.138 2.913 0.164; H -0.689 2.114 -2.266; H -1.524 3.123 -3.507"}}], "notes_on_the_results": {"doubts": ["The spin–orbit shift, which is only rough for a transition metal's ions, is 0.40 eV for e⁻ + IrCp(thf) → Ir(thf) + Cp⁺ + 2 e⁻ (and over 0.3 eV for 2 more thresholds).", "The methods disagree on the spin of IrCp(thf): the singlet is lower in B2GP-PLYP-D3(BJ), by up to 0.04 eV. The relaxed IrCp(thf) is taken as the triplet in every method.", "The methods disagree on the spin of IrCp(thf)⁻: the doublet is lower in B2GP-PLYP-D3(BJ), by up to 0.16 eV. The relaxed IrCp(thf)⁻ is taken as the quartet in every method.", "The doublet of Ir(thf) lies too close to its quartet to be sure of its spin."]}, "run_times": ["ωB97X-D3(BJ) relaxations of a neutral species, with its vibrations, and its single points in four functionals and with spin–orbit coupling, and its ions at that structure, its Hartree–Fock orbitals and its dipole in small fields, in PySCF (24 atoms): 2,634 s on 16 vCPUs (Intel Xeon).", "search over the ions' shapes, conformers and spins, with the learned potential OrbMol-v2, 5 runs (10 to 24 atoms): 28 to 209 s each on 4 vCPUs (AMD EPYC).", "ωB97X-D3(BJ) relaxations of a cation, with its vibrations, and its single points in four functionals and with spin–orbit coupling, in PySCF (24 atoms): 1,381 s on 16 vCPUs (AMD EPYC).", "ωB97X-D3(BJ) relaxations of an anion, with its vibrations, and its single points in four functionals and with spin–orbit coupling, in PySCF (24 atoms): 3,502 s on 16 vCPUs (AMD EPYC).", "search over shapes, conformers and spins, with the learned potential OrbMol-v2 (14 atoms): 52 s on 4 vCPUs (AMD EPYC).", "ωB97X-D3(BJ) relaxations of a neutral species, with its vibrations, and its single points in four functionals and with spin–orbit coupling, and its ions at that structure, its Hartree–Fock orbitals and its dipole in small fields, in PySCF, 2 runs (11 to 14 atoms): 1,460 to 1,545 s each on 8 vCPUs (AMD EPYC, Intel Xeon).", "ωB97X-D3(BJ) relaxations of a cation, with its vibrations, and its single points in four functionals and with spin–orbit coupling, in PySCF, 2 runs (11 to 14 atoms): 661 to 1,008 s each on 8 vCPUs (AMD EPYC).", "ωB97X-D3(BJ) relaxations of an anion, with its vibrations, and its single points in four functionals and with spin–orbit coupling, in PySCF, 2 runs (11 to 14 atoms): 1,280 to 2,736 s each on 8 vCPUs (AMD EPYC).", "ωB97X-D3(BJ) relaxations of a neutral species, with its vibrations, and its single points in four functionals and with spin–orbit coupling, and its ions at that structure, its Hartree–Fock orbitals and its dipole in small fields, in PySCF, 2 runs (10 to 13 atoms): 278 to 519 s each on 4 vCPUs (AMD EPYC).", "ωB97X-D3(BJ) relaxations of a cation, with its vibrations, and its single points in four functionals and with spin–orbit coupling, in PySCF, 2 runs (10 to 13 atoms): 252 to 537 s each on 4 vCPUs (AMD EPYC).", "ωB97X-D3(BJ) relaxations of an anion, with its vibrations, and its single points in four functionals and with spin–orbit coupling, in PySCF (10 atoms): 441 s on 4 vCPUs (AMD EPYC).", "ωB97X-D3(BJ) relaxations of an anion, in PySCF (13 atoms): 40 s on 4 vCPUs (Intel Xeon)."]}